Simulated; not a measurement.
{"material": "amorphous Zr₈₀Cu₂₀", "nominal_atomic_percent": {"Cu": 20.0, "Zr": 80.0}, "how_its_cells_were_made": "The learned potential PET-MAD-S 1.6 cooled 6 melts of about 100 atoms (starting temperature 1800 to 2000 K) at 14 to 45 K/ps, with its pressure corrected to DFT's, to 45% of their starting temperature, and then to 300 K in a few ps. VASP, in r²SCAN at one k-point, without spin, then relaxed each glass's atoms and volume at 0 K. So fast a quench leaves more disorder than a real glass has, and the composition may really crystallise or unmix.", "cell": "Number 3 of 6. One cell's values scatter about the glass's.", "atoms_in_the_cell": {"Cu": 20, "Zr": 80}, "structure": {"method": "A learned potential's quench, relaxed in r²SCAN by VASP.", "cubic_cell_side_angstrom": 12.808, "positions_angstrom": {"Cu": [[8.16, 12.64, 5.13], [5.96, 0.58, 4.1], [7.13, 7.22, 6.57], [8.0, 10.72, 0.72], [12.4, 4.63, 11.43], [10.99, 1.48, 10.59], [10.5, 3.92, 12.62], [9.36, 7.59, 4.09], [10.72, 2.26, 8.15], [9.39, 0.25, 3.09], [2.97, 11.31, 10.4], [0.99, 10.9, 8.75], [4.6, 4.52, 11.77], [2.03, 0.14, 3.68], [7.76, 9.08, 11.49], [12.43, 6.69, 6.43], [3.19, 0.88, 10.82], [12.48, 3.44, 4.27], [4.39, 2.5, 7.18], [8.1, 4.4, 11.63]], "Zr": [[6.81, 1.72, 6.56], [0.28, 1.37, 5.7], [12.03, 6.61, 9.17], [4.66, 8.1, 7.27], [10.17, 9.34, 12.64], [5.43, 0.21, 8.97], [5.58, 4.91, 6.89], [2.68, 7.85, 2.33], [5.13, 9.34, 10.6], [12.68, 4.85, 1.33], [10.09, 4.27, 9.85], [9.83, 6.84, 6.89], [5.78, 1.76, 11.68], [2.39, 8.44, 9.98], [11.24, 9.78, 7.58], [0.65, 12.64, 10.91], [8.46, 1.51, 9.44], [3.48, 10.74, 7.89], [9.68, 8.58, 9.65], [12.6, 10.61, 0.4], [7.0, 0.56, 1.36], [3.15, 9.29, 4.99], [8.73, 12.01, 7.77], [6.63, 3.68, 9.41], [6.05, 8.5, 4.29], [3.8, 0.37, 5.63], [4.73, 6.32, 9.58], [8.17, 8.0, 1.83], [7.11, 11.12, 3.23], [2.37, 2.92, 12.39], [1.77, 5.48, 10.49], [3.79, 6.18, 4.83], [12.45, 9.37, 10.47], [3.96, 11.28, 2.8], [10.8, 11.8, 5.31], [10.66, 2.58, 2.39], [5.93, 11.1, 6.11], [5.2, 3.49, 4.16], [10.4, 11.62, 10.43], [3.05, 4.89, 1.93], [5.48, 6.56, 2.1], [12.24, 0.08, 2.93], [12.33, 1.92, 0.08], [7.95, 2.63, 3.7], [1.92, 0.02, 0.88], [11.44, 7.56, 2.15], [12.09, 4.21, 6.97], [8.85, 5.06, 1.57], [4.24, 1.56, 2.06], [3.76, 7.0, 12.36], [10.46, 5.09, 4.29], [2.23, 0.81, 8.13], [12.03, 0.02, 8.18], [10.38, 6.53, 11.98], [0.81, 6.04, 4.16], [0.49, 2.78, 9.58], [6.9, 6.67, 12.02], [8.68, 4.06, 6.93], [0.64, 7.44, 12.71], [1.35, 8.39, 7.27], [0.79, 10.09, 3.0], [2.52, 3.33, 5.44], [8.76, 2.05, 12.48], [3.67, 3.28, 9.51], [10.19, 12.49, 0.52], [8.65, 9.61, 5.7], [6.15, 3.81, 1.07], [2.69, 9.92, 12.75], [5.7, 9.35, 0.83], [7.44, 11.82, 11.09], [4.71, 12.0, 12.56], [7.41, 5.72, 4.37], [7.72, 6.38, 9.09], [11.81, 8.79, 4.95], [1.06, 11.35, 5.89], [1.39, 2.55, 2.54], [10.21, 10.27, 2.73], [7.15, 9.53, 8.51], [2.31, 5.43, 7.52], [10.17, 1.89, 5.58]]}}, "density": {"method": "The volume that VASP's r²SCAN gave after the learned potential's quench.", "known_error": "Against 31 measured amorphous metals it was 3% high on average, and its root-mean-square error in a change was 9%.", "g_per_cm3": 6.77}, "resistivity": {"method": "Calculated by the Kubo–Greenwood formula, in r²SCAN without spin, by our plane-wave PAW DFT code, at 500 eV on a shifted 3×3×3 mesh. The formula's delta function is broadened to a half-width of 0.1 eV at 1/e of its height. The conductivity is averaged over the axes. The structure is VASP's relaxed one, with no thermal motion, so the temperature enters only by the Fermi function. Spin–orbit coupling, localisation beyond the cell, and a real sample's impurities, voids and surfaces are left out.", "known_error": "It narrowly missed our bar on 93 measured amorphous metals with under 40% of Mn, Fe and Co. It was about 10% low on average, and the root-mean-square error of the logarithm was 26% (32% among films), against 53% for one constant. By a split made afterwards, the 71 that are based on transition metals give 21% against 28%, with 83% of clearly different pairs in the right order, where our bar is 85%. All ten that measure over 300 µΩ cm came out at 0.4 to 0.7 of that. Only one of the 93 held nitrogen, and none was a boride or phosphide of an early transition metal.", "at_300_k_microohm_cm": 162.0, "at_other_broadenings_microohm_cm": {"0.05 eV": 169.0, "0.2 eV": 153.0, "0.4 eV": 145.0}, "notes_on_the_results": {"cautions": ["Among the checked alloys that were calculated at 100 to 200 µΩ cm, one constant did as well as this method (22%), so a small difference from another such alloy may not be real."]}}, "density_of_states": {"method": "Our sums over the same levels, in r²SCAN without spin, by our plane-wave PAW DFT code, each broadened by exp(−x²/s²) with s = 0.15 eV, and counting both spins.", "known_error": "It wasn't checked against measurements. A measured Sommerfeld coefficient is larger than the bare one, by the electrons' coupling to vibrations and spins.", "at_the_fermi_level_per_ev_and_atom": 1.0}, "run_times": ["r²SCAN ground state and Kubo–Greenwood sums in our DFT code (100 atoms): 441 s on 16 vCPUs (AMD EPYC)."]}